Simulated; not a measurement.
{"material": "amorphous SiO₂/largely crystalline HfO₂ with an oxide layer of Mo, at 3.6×10¹⁴ cations/cm²", "family": "thinner and thicker dipole layers between amorphous silica and largely crystalline hafnia", "design": {"dopant": "Mo", "codopant": null, "share": 50, "cations": 4}, "added_cations_1e14_per_cm2": {"Mo": 3.63}, "method": "Learned potentials made this structure. NEP89 quenched the two films, and PET-MAD relaxed them, and then, with every mass set to 25 u, melted the middle of the stack at 5000 K, held it at 3200 K for 4.5 ps, cooled it to 1400 K in 9 ps and then to 100 K, and relaxed it. r²SCAN at 500 eV (PAW, Γ point, dipole correction) then relaxed it for up to 12 steps, towards 0.12 eV/Å. Atoms tagged 0 stayed where the potentials put them, and those tagged 2 moved as one body. The undoped stacks' and crystalline oxides' values were calculated beforehand in the DFT code, with the same PAW files. A threshold shift is the vacuum step of a blank, which is the same stack with a layer of HfO₂, less this stack's. The blank's layer has as many cations as this one. What HSE06 adds to the blank is taken from a blank with eight. No cell was tested for whether bonds still join the silica to the hafnia.", "check_against_measurements": "At this dose the method failed its check. With La, Al and Y, mean shifts from the blank were 0.165 V off, where predicting no shift gives 0.166, though the three came out in the measured order. From the stack with no layer, which wasn't the check's zero, they were 0.05 V off. The measured values were interpolated or scaled from other doses, and the other elements and quantities are unchecked at this one. No measured shift was compared for Mo.", "limits": "There is no silicon channel, gate metal or fixed charge, and the layer was put at the interface by hand. The potentials have no explicit long-range electrostatics. PET-MAD's energies favour large dipoles more than r²SCAN's do, so it probably exaggerates differences between layers. The slab's free faces can set its gap. The melt's height is fixed by an assumed volume for each oxide, which the added thickness mostly repeats.", "note": "This is one small glass. Its step scatters from glass to glass by 0.6 to 1.2 V, depending on the layer, so only the mean of many is a prediction. A state's shares are as the DFT code divides it among the atoms, and another division would give other shares.", "zero_of_the_shifts": "The blank only adds HfO₂ to HfO₂, which should shift nothing, yet its vacuum step lies 0.21 ± 0.05 V from that of the stack with no layer, for an unknown cause. So the zero of these shifts is unsure by about that much, and those from the blank were mostly more negative than the measured ones. This layer's mean shift is negative from the blank and positive from the stack with no layer, so the calculation doesn't show which way it moves a threshold.", "r2SCAN": {"vacuum_step_hafnia_less_silica_eV": -1.761, "slab_gap_eV": 2.975, "highest_filled_state_shares": {"Si": 0.0, "O": 0.95, "Hf": 0.05, "Mo": 0.0}, "lowest_empty_state_shares": {"Si": 0.0, "O": 0.4, "Hf": 0.06, "Mo": 0.54}, "threshold_shift_V": 0.175, "largest_force_left_eV_per_angstrom": 0.089, "dopants": {"Mo": {"effective_coordination_number": 4.1, "oxygen_bond_angstrom": 1.796, "share_of_its_oxygens_on_Si": 0.06, "share_of_its_oxygens_on_Hf": 0.72}}, "Si_O_Si_bridges": 47, "oxygens_on_one_Si": 2, "O_O_bonds": 0}, "structure_from_the_learned_potentials": {"cell_angstrom": [10.5, 10.5, 29.0], "elements": "Si Si Si Si O Si O O O O O O O O Si O Si O O O O Si Si O Si O Si Si O Si O Si O O Si O O Si Si O Si O O O Si O Si O O O O O O O O Si O O O Si O O O O O O Si O O O Si O O O O Hf Hf Hf O O Hf O Hf O Hf O O Hf O O Hf Hf O O Hf Hf O O Hf Hf O O O O Hf O O Hf O Hf O O Hf O O O O O O O Hf O O O O Hf Hf O O O O O Hf Hf O O O O O O O O Hf Hf Mo O O O Mo O Mo O O O O O O O O Mo", "tags": "1011010101001010100110011001000000101001000111001101111100101101010111101222222221111221111221211111112211122121212122121112112122111222121222221111111111111111", "positions_angstrom": [[5.436, 9.786, 12.919], [0.029, 0.477, 6.386], [4.348, 1.157, 11.11], [1.43, 1.051, 10.062], [0.359, 4.674, 5.746], [9.336, 2.472, 11.16], [9.82, 3.483, 7.769], [8.622, 1.169, 11.81], [0.684, 6.24, 7.956], [6.838, 9.642, 12.07], [0.181, 1.954, 5.734], [3.672, 9.9, 8.038], [10.296, 7.577, 10.173], [10.15, 7.222, 5.758], [4.517, 3.863, 9.694], [7.643, 7.976, 5.835], [10.302, 6.188, 9.31], [6.54, 6.491, 7.634], [8.519, 3.264, 5.466], [4.934, 10.466, 10.163], [1.421, 8.313, 12.231], [5.299, 6.483, 8.645], [2.772, 0.63, 7.436], [9.407, 5.28, 18.125], [8.296, 10.087, 11.523], [7.267, 3.893, 7.688], [9.726, 9.904, 8.907], [2.964, 4.943, 11.927], [4.418, 3.445, 8.137], [9.18, 8.419, 6.262], [9.658, 9.838, 5.586], [4.358, 3.107, 6.567], [4.987, 6.878, 5.555], [2.139, 1.494, 8.664], [0.088, 4.947, 11.942], [1.559, 10.446, 6.594], [4.181, 8.811, 12.497], [0.732, 6.16, 6.326], [6.57, 6.749, 6.045], [5.269, 7.99, 9.253], [3.713, 6.039, 6.218], [9.44, 8.628, 7.881], [3.912, 6.239, 7.822], [4.985, 2.553, 10.554], [4.235, 9.23, 9.391], [3.249, 6.515, 11.786], [8.556, 4.02, 8.643], [9.779, 0.637, 7.83], [4.891, 0.809, 12.608], [10.038, 6.396, 12.454], [2.232, 6.563, 5.825], [0.316, 2.078, 10.605], [5.428, 5.243, 9.713], [9.372, 9.045, 12.178], [8.422, 3.086, 9.954], [10.412, 7.866, 11.803], [7.074, 5.351, 5.395], [8.817, 5.601, 8.966], [9.571, 3.712, 12.204], [9.993, 3.36, 6.157], [0.411, 5.092, 10.347], [2.702, 1.046, 11.098], [3.708, 4.437, 5.87], [0.613, 10.144, 9.775], [3.584, 1.677, 6.478], [1.531, 4.627, 12.597], [7.146, 3.866, 6.063], [3.141, 4.262, 10.467], [2.973, 8.63, 10.2], [8.452, 9.95, 9.901], [2.949, 8.096, 11.727], [5.812, 2.971, 5.833], [2.53, 3.163, 17.902], [0.711, 6.669, 23.552], [7.714, 6.669, 23.545], [4.214, 0.05, 22.075], [5.963, 2.715, 23.175], [7.714, 0.052, 22.076], [5.964, 4.185, 21.782], [9.466, 6.714, 21.59], [9.463, 2.714, 23.182], [4.28, 4.262, 16.034], [7.623, 9.727, 18.055], [4.178, 2.858, 19.757], [2.452, 6.944, 19.473], [5.965, 6.713, 21.589], [9.464, 4.185, 21.791], [5.955, 1.747, 19.483], [8.089, 3.708, 16.346], [4.232, 5.575, 19.905], [4.183, 9.618, 18.362], [7.714, 5.3, 22.072], [7.71, 3.862, 23.602], [0.782, 5.544, 19.851], [0.714, 5.302, 22.078], [0.873, 4.412, 17.872], [8.581, 1.203, 17.496], [8.0, 9.142, 16.247], [4.204, 4.293, 18.217], [2.399, 1.837, 19.449], [5.772, 9.381, 14.44], [2.528, 5.661, 17.927], [2.46, 1.466, 21.592], [2.462, 9.438, 21.791], [9.427, 1.425, 19.508], [0.875, 0.374, 19.905], [10.45, 7.93, 14.772], [0.712, 0.052, 22.078], [5.965, 1.462, 21.592], [5.974, 6.954, 19.442], [2.46, 6.716, 21.594], [7.878, 2.845, 19.541], [4.214, 5.301, 22.074], [7.643, 5.611, 19.961], [4.215, 6.667, 23.548], [0.486, 10.109, 16.697], [9.463, 9.437, 21.786], [4.214, 3.86, 23.6], [4.232, 0.334, 19.972], [5.964, 9.434, 21.785], [7.535, 4.363, 18.242], [7.578, 0.35, 19.966], [7.744, 8.004, 19.185], [0.713, 1.42, 23.553], [0.42, 5.492, 16.012], [9.55, 6.857, 19.454], [2.463, 2.714, 23.178], [0.25, 2.895, 16.451], [7.712, 9.111, 23.603], [0.71, 9.112, 23.603], [5.958, 5.658, 17.923], [4.278, 8.116, 19.692], [6.517, 8.001, 15.646], [2.462, 7.964, 23.179], [4.214, 9.109, 23.602], [0.714, 3.862, 23.605], [10.207, 7.748, 17.586], [7.714, 1.419, 23.552], [0.73, 8.098, 19.75], [4.213, 1.418, 23.547], [2.464, 4.187, 21.789], [9.463, 1.465, 21.596], [5.964, 7.963, 23.175], [9.462, 7.963, 23.176], [9.126, 2.278, 16.095], [2.535, 0.354, 18.062], [6.464, 3.895, 14.299], [5.406, 6.489, 14.673], [9.852, 6.918, 15.963], [5.898, 3.127, 17.986], [0.902, 9.594, 18.241], [4.046, 4.356, 12.992], [8.081, 6.586, 15.634], [8.981, 1.587, 14.569], [9.561, 9.914, 18.8], [5.702, 8.343, 17.484], [2.444, 8.421, 17.944], [5.844, 0.33, 17.996], [0.427, 2.79, 19.217], [5.039, 4.744, 14.52]]}, "structure_after_r2SCAN": {"cell_angstrom": [10.5, 10.5, 29.0], "elements": "Si Si Si Si O Si O O O O O O O O Si O Si O O O O Si Si O Si O Si Si O Si O Si O O Si O O Si Si O Si O O O Si O Si O O O O O O O O Si O O O Si O O O O O O Si O O O Si O O O O Hf Hf Hf O O Hf O Hf O Hf O O Hf O O Hf Hf O O Hf Hf O O Hf Hf O O O O Hf O O Hf O Hf O O Hf O O O O O O O Hf O O O O Hf Hf O O O O O Hf Hf O O O O O O O O Hf Hf Mo O O O Mo O Mo O O O O O O O O Mo", "tags": "1011010101001010100110011001000000101001000111001101111100101101010111101222222221111221111221211111112211122121212122121112112122111222121222221111111111111111", "positions_angstrom": [[5.447, 9.82, 12.917], [0.029, 0.477, 6.386], [4.354, 1.165, 11.098], [1.432, 1.054, 10.062], [0.359, 4.674, 5.746], [9.354, 2.49, 11.166], [9.82, 3.483, 7.769], [8.645, 1.181, 11.821], [0.684, 6.24, 7.956], [6.846, 9.666, 12.069], [0.181, 1.954, 5.734], [3.672, 9.9, 8.038], [10.298, 7.583, 10.17], [10.15, 7.222, 5.758], [4.524, 3.87, 9.689], [7.643, 7.976, 5.835], [10.304, 6.19, 9.308], [6.54, 6.491, 7.634], [8.519, 3.264, 5.466], [4.956, 10.477, 10.158], [1.43, 8.364, 12.218], [5.299, 6.483, 8.645], [2.772, 0.63, 7.436], [9.636, 5.742, 18.059], [8.305, 10.106, 11.519], [7.267, 3.893, 7.688], [9.726, 9.904, 8.907], [3.002, 4.989, 11.929], [4.418, 3.445, 8.137], [9.18, 8.419, 6.262], [9.658, 9.838, 5.586], [4.358, 3.107, 6.567], [4.987, 6.878, 5.555], [2.139, 1.494, 8.664], [0.13, 4.967, 11.944], [1.559, 10.446, 6.594], [4.194, 8.831, 12.52], [0.732, 6.16, 6.326], [6.57, 6.749, 6.045], [5.267, 7.991, 9.254], [3.713, 6.039, 6.218], [9.44, 8.628, 7.881], [3.912, 6.239, 7.822], [4.988, 2.56, 10.546], [4.252, 9.244, 9.386], [3.236, 6.56, 11.742], [8.556, 4.02, 8.643], [9.779, 0.637, 7.83], [4.893, 0.832, 12.6], [10.095, 6.422, 12.475], [2.232, 6.563, 5.825], [0.331, 2.091, 10.609], [5.441, 5.244, 9.712], [9.372, 9.048, 12.164], [8.431, 3.091, 9.961], [10.432, 7.887, 11.793], [7.074, 5.351, 5.395], [8.817, 5.601, 8.966], [9.6, 3.743, 12.194], [9.993, 3.36, 6.157], [0.432, 5.111, 10.349], [2.711, 1.042, 11.091], [3.708, 4.437, 5.87], [0.608, 10.149, 9.78], [3.584, 1.677, 6.478], [1.575, 4.643, 12.602], [7.146, 3.866, 6.063], [3.16, 4.278, 10.483], [2.985, 8.682, 10.207], [8.451, 9.965, 9.899], [2.958, 8.141, 11.725], [5.812, 2.971, 5.833], [2.749, 3.611, 17.856], [0.933, 7.151, 23.483], [7.937, 7.15, 23.476], [4.436, 0.532, 22.005], [6.185, 3.196, 23.106], [7.936, 0.534, 22.007], [6.186, 4.667, 21.713], [9.688, 7.195, 21.52], [9.685, 3.196, 23.112], [4.464, 4.608, 15.99], [7.838, 10.167, 17.938], [4.404, 3.319, 19.691], [2.67, 7.404, 19.407], [6.187, 7.194, 21.52], [9.686, 4.667, 21.721], [6.185, 2.2, 19.407], [8.312, 4.124, 16.276], [4.474, 6.048, 19.828], [4.39, 10.065, 18.31], [7.936, 5.782, 22.002], [7.932, 4.344, 23.533], [1.004, 6.01, 19.787], [0.936, 5.784, 22.008], [1.098, 4.854, 17.822], [8.782, 1.606, 17.395], [8.108, 9.467, 16.156], [4.421, 4.738, 18.152], [2.623, 2.288, 19.39], [5.803, 9.475, 14.451], [2.752, 6.113, 17.87], [2.682, 1.947, 21.523], [2.685, 9.92, 21.722], [9.638, 1.878, 19.438], [1.086, 0.824, 19.836], [10.596, 8.283, 14.691], [0.934, 0.534, 22.008], [6.188, 1.944, 21.522], [6.181, 7.418, 19.364], [2.682, 7.198, 21.524], [8.13, 3.304, 19.428], [4.436, 5.782, 22.004], [7.845, 6.069, 19.879], [4.437, 7.149, 23.478], [0.723, 10.523, 16.621], [9.685, 9.918, 21.716], [4.436, 4.341, 23.531], [4.444, 0.809, 19.899], [6.186, 9.916, 21.716], [7.762, 4.834, 18.146], [7.808, 0.813, 19.89], [7.974, 8.465, 19.115], [0.935, 1.901, 23.483], [0.686, 5.899, 15.964], [9.762, 7.323, 19.385], [2.686, 3.196, 23.108], [0.467, 3.307, 16.436], [7.934, 9.592, 23.533], [0.932, 9.594, 23.534], [6.186, 6.14, 17.804], [4.48, 8.593, 19.663], [6.668, 8.206, 15.683], [2.684, 8.446, 23.11], [4.436, 9.591, 23.532], [0.936, 4.344, 23.536], [10.426, 8.179, 17.52], [7.936, 1.901, 23.482], [0.943, 8.565, 19.684], [4.435, 1.899, 23.477], [2.686, 4.668, 21.719], [9.685, 1.947, 21.526], [6.186, 8.444, 23.106], [9.685, 8.445, 23.106], [9.357, 2.7, 16.02], [2.732, 0.799, 18.003], [6.574, 3.943, 14.258], [5.757, 6.64, 14.555], [10.071, 7.291, 15.932], [6.126, 3.594, 17.935], [1.117, 10.052, 18.183], [4.137, 4.503, 12.995], [8.308, 6.898, 15.672], [9.273, 2.022, 14.486], [9.786, 10.36, 18.712], [5.884, 8.747, 17.493], [2.655, 8.87, 17.888], [6.063, 0.769, 17.936], [0.652, 3.24, 19.177], [5.234, 4.934, 14.44]]}, "run_times": ["melt and quench of 2 cells with the learned potential PET-MAD, 64 runs (160 atoms): 2,015 to 5,347 s each on 4 vCPUs (AMD EPYC, Intel Xeon).", "r²SCAN relaxation, 128 runs (160 atoms): 120 to 696 s each on 16 vCPUs (AMD EPYC, Intel Xeon).", "HSE06 single point, 4 runs (160 atoms): 704 to 788 s each on 16 vCPUs (AMD EPYC, Intel Xeon)."]}